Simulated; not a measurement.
{"material": "Hf(0001) on Ta₂C(01−11) (anti-CdI₂ structure)", "family": "metal films on conducting carbides and nitrides", "design": {"metal": "Hf(0001)", "substrate": "Ta2C(01-11)"}, "interface": "Hf(0001) on Ta₂C(01−11) (anti-CdI₂ structure)", "metal_structure": "hcp", "model": "A clean film on a clean face, at 0 K. It is strained to a common cell with at least six of its atoms to a layer, and never to a smaller one or a multiple of that, even where the two lattices match, so it usually meets the face at many different sites. The work of adhesion is the work to part them, or twice the metal's surface energy if that is less. The contact angle follows from it by the Young–Dupré equation.", "method": "r²SCAN+rVV10 with PAW at 450 eV, in the DFT code. The learned potential PET-MAD searched for the face's reconstruction and the film's placing, and DFT relaxed the lowest that it found, with the ceramic's lower half held and the film's outer layers rigid. There is no dipole correction. Each material's crystal and surface energy, and an insulator's band edges, were calculated once beforehand, and aren't among this design's timed runs.", "check_against_measurements": {"summary": "The work of adhesion was compared with published wetting, mostly read at second hand (Samsonov 1980, Xiao 1996, Nicholas 1998, Frage 2002, and others). Nearly all is of liquid drops, whose works were divided by 0.78, the median ratio of the liquids' measured tensions to the calculated surface energies. Only six pairs on these crystals were scored, too few for a verdict. Changes between Ag, Cu, Co and Ni on TiN were 0.89 J/m² off, against 1.68 for predicting none. The one change of substrate was 2.7 J/m² off, against a single doubtful angle for Co on ZrN, so the least change is supported only for a change of metal. On TiN and TiC, Ag, Cu, Co and Sn came out 0.5 to 1.2 J/m² too high. Pairs that reacted in the laboratory or were disputed were left out, though some are allowed here, such as Co on TiC. The angle was not scored, and the height is unchecked. Those six are all on the rock salt structure. Two that were found later, Cu on Mo₂C and Ag on Ti₂SnC, were missed by 0.1 and 0.2 J/m². The second was calculated to wet fully, so its value is just twice silver's surface energy. The other structures are unchecked, as are films of Sb, Bi and compounds.", "properties": {"work of adhesion": {"bar": "missed, with an error in a change of 1.30 J/m² where at most 0.45 was allowed, on 4 independent changes where 8 were needed", "least_change_taken_as_resolved": "1.5 J/m²"}}}, "caution": "Some of these results are doubtful; see the notes after them.", "work_of_adhesion_J_per_m2": 4.24, "work_to_part_J_per_m2": 4.24, "work_to_part_before_sides_relax_J_per_m2": 5.26, "work_to_part_by_PET_MAD_J_per_m2": 3.96, "given_back_as_sides_relax_J_per_m2": {"film": 0.89, "ceramic": 0.13}, "contact_angle_degrees": 17, "metal_surface_energy_J_per_m2": 2.17, "ceramic_surface_energy_mean_of_both_faces_J_per_m2": 3.0, "first_layer_above_highest_ceramic_atom_angstrom": 2.28, "first_layer_to_nearest_ceramic_atom": {"Hf–Ta": {"least_angstrom": 3.02, "mean_angstrom": 3.09, "film_atoms": 12, "film_atoms_near_the_least": 12, "near_means_within_angstrom": 0.35}, "Hf–C": {"least_angstrom": 2.27, "mean_angstrom": 3.02, "film_atoms": 12, "film_atoms_near_the_least": 6, "near_means_within_angstrom": 0.35}}, "in_the_top_angstrom_of_a_cell_of_the_bare_face": "1 C and 2 Ta", "area_angstrom2": 104.6, "film_principal_strains": [0.0371, -0.044], "angle_as_laid_between_film_shortest_in_plane_bond_and_face_shortest_repeat_degrees": 27.3, "k_mesh": [3, 3, 1], "crystals": ["Ta₂C is indexed in P-3m1, with a = 3.103 Å, c = 4.933 Å, as DFT relaxed it. It started from the Crystallography Open Database's entry 8101059, which PET-MAD relaxed first."], "structure_relaxed_by_PET_MAD": {"cell_angstrom": [[-7.757, 5.617, 0.0], [-3.103, -11.234, 0.0], [0.0, 0.0, 28.405]], "elements": ["Ta", "Ta", "Ta", "Ta", "Ta", "Ta", "C", "C", "C", "C", "C", "C", "Ta", "Ta", "Ta", "Ta", "Ta", "Ta", "Ta", "Ta", "Ta", "Ta", "Ta", "Ta", "C", "C", "C", "C", "C", "C", "Ta", "Ta", "Ta", "Ta", "Ta", "Ta", "Ta", "Ta", "Ta", "Ta", "Ta", "Ta", "C", "C", "C", "C", "C", "C", "Ta", "Ta", "Ta", "Ta", "Ta", "Ta", "Ta", "Ta", "Ta", "Ta", "Ta", "Ta", "C", "C", "C", "C", "C", "C", "Ta", "Ta", "Ta", "Ta", "Ta", "Ta", "Hf", "Hf", "Hf", "Hf", "Hf", "Hf", "Hf", "Hf", "Hf", "Hf", "Hf", "Hf", "Hf", "Hf", "Hf", "Hf", "Hf", "Hf", "Hf", "Hf", "Hf", "Hf", "Hf", "Hf", "Hf", "Hf", "Hf", "Hf", "Hf", "Hf", "Hf", "Hf", "Hf", "Hf", "Hf", "Hf", "Hf", "Hf", "Hf", "Hf", "Hf", "Hf", "Hf", "Hf", "Hf", "Hf", "Hf", "Hf"], "positions_angstrom": [[-6.205, -4.563, 5.564], [-3.102, -4.563, 5.564], [-4.654, 1.054, 5.564], [-7.757, 1.054, 5.564], [-1.551, 1.054, 5.564], [-9.308, -4.563, 5.564], [-7.757, -3.072, 5.5], [-4.654, -3.072, 5.5], [-6.205, 2.546, 5.5], [-1.551, -3.072, 5.5], [-6.205, -8.689, 5.5], [-3.103, -8.689, 5.5], [-6.206, -1.592, 5.847], [-3.103, -1.592, 5.847], [-7.757, -7.21, 5.847], [-7.757, 4.025, 5.847], [-4.654, -7.21, 5.847], [-9.308, -1.592, 5.847], [-7.757, -3.292, 7.819], [-4.654, -3.292, 7.819], [-6.206, 2.325, 7.819], [-1.552, -3.292, 7.819], [-6.206, -8.91, 7.819], [-3.103, -8.91, 7.819], [-6.206, -1.761, 7.987], [-3.103, -1.761, 7.987], [-7.757, -7.378, 7.987], [-7.757, 3.856, 7.987], [-4.654, -7.378, 7.987], [-9.308, -1.761, 7.987], [-7.757, -0.232, 8.174], [-4.654, -0.232, 8.174], [-9.308, -5.849, 8.174], [-1.551, -0.232, 8.174], [-6.206, -5.849, 8.174], [-3.103, -5.849, 8.174], [-6.214, -2.004, 10.178], [-3.104, -2.009, 10.174], [-7.759, -7.618, 10.172], [-7.752, 3.612, 10.177], [-4.656, -7.622, 10.177], [-9.306, -2.002, 10.176], [-7.76, -0.474, 10.381], [-4.656, -0.481, 10.375], [-9.305, -6.09, 10.38], [-1.549, -0.48, 10.372], [-6.206, -6.092, 10.379], [-3.101, -6.094, 10.378], [-7.755, -4.564, 10.532], [-4.652, -4.576, 10.531], [-6.209, 1.042, 10.524], [-1.553, -4.569, 10.533], [-3.102, 1.038, 10.522], [-3.103, -10.192, 10.524], [-7.765, -0.652, 12.577], [-4.665, -0.688, 12.558], [-9.293, -6.278, 12.568], [-1.551, -0.675, 12.548], [-6.231, -6.288, 12.564], [-3.081, -6.295, 12.56], [-7.754, -4.768, 12.743], [-4.647, -4.804, 12.717], [-6.204, 0.836, 12.721], [-1.547, -4.77, 12.75], [-3.102, 0.822, 12.714], [-3.104, -10.403, 12.721], [-6.185, -3.274, 12.881], [-3.102, -3.275, 12.881], [-4.647, 2.34, 12.83], [-7.751, 2.35, 12.87], [-4.652, -8.887, 12.864], [-9.309, -3.274, 12.856], [-7.752, -1.804, 15.335], [-9.33, 0.682, 15.11], [-10.819, -2.126, 15.286], [-9.188, -7.562, 15.283], [-9.229, -10.58, 15.009], [-12.383, 3.429, 15.284], [-12.386, 0.462, 14.962], [-10.912, -5.075, 15.006], [-12.338, -7.579, 15.342], [-15.49, 0.826, 15.069], [-14.032, -2.023, 15.302], [-13.987, -5.036, 14.989], [-7.402, 0.498, 17.762], [-10.072, 2.316, 17.869], [-9.972, -0.951, 17.849], [-10.011, -4.196, 17.799], [-10.396, -7.525, 17.931], [-12.544, 4.376, 17.948], [-12.65, 0.828, 17.927], [-12.618, -2.44, 17.875], [-12.833, -5.621, 17.767], [-7.354, -2.894, 17.991], [-7.578, -6.207, 17.777], [-15.475, -3.701, 17.685], [-6.594, -1.182, 20.392], [-9.179, 0.69, 20.392], [-9.308, -2.587, 20.392], [-9.438, -5.863, 20.392], [-9.567, -9.14, 20.392], [-11.765, 2.562, 20.392], [-11.894, -0.714, 20.392], [-12.024, -3.991, 20.392], [-12.153, -7.268, 20.392], [-14.48, 1.158, 20.392], [-14.609, -2.118, 20.392], [-14.738, -5.395, 20.392], [-7.412, 0.534, 22.905], [-9.998, 2.406, 22.905], [-10.127, -0.87, 22.905], [-10.257, -4.147, 22.905], [-10.386, -7.424, 22.905], [-12.584, 4.279, 22.905], [-12.713, 1.002, 22.905], [-12.842, -2.275, 22.905], [-12.972, -5.551, 22.905], [-7.542, -2.743, 22.905], [-7.671, -6.019, 22.905], [-15.557, -3.679, 22.905]]}, "structure_relaxed_by_DFT": {"cell_angstrom": [[-7.757, 5.617, 0.0], [-3.103, -11.234, 0.0], [0.0, 0.0, 28.405]], "elements": ["Ta", "Ta", "Ta", "Ta", "Ta", "Ta", "C", "C", "C", "C", "C", "C", "Ta", "Ta", "Ta", "Ta", "Ta", "Ta", "Ta", "Ta", "Ta", "Ta", "Ta", "Ta", "C", "C", "C", "C", "C", "C", "Ta", "Ta", "Ta", "Ta", "Ta", "Ta", "Ta", "Ta", "Ta", "Ta", "Ta", "Ta", "C", "C", "C", "C", "C", "C", "Ta", "Ta", "Ta", "Ta", "Ta", "Ta", "Ta", "Ta", "Ta", "Ta", "Ta", "Ta", "C", "C", "C", "C", "C", "C", "Ta", "Ta", "Ta", "Ta", "Ta", "Ta", "Hf", "Hf", "Hf", "Hf", "Hf", "Hf", "Hf", "Hf", "Hf", "Hf", "Hf", "Hf", "Hf", "Hf", "Hf", "Hf", "Hf", "Hf", "Hf", "Hf", "Hf", "Hf", "Hf", "Hf", "Hf", "Hf", "Hf", "Hf", "Hf", "Hf", "Hf", "Hf", "Hf", "Hf", "Hf", "Hf", "Hf", "Hf", "Hf", "Hf", "Hf", "Hf", "Hf", "Hf", "Hf", "Hf", "Hf", "Hf"], "positions_angstrom": [[-6.205, -4.563, 5.564], [-3.102, -4.563, 5.564], [-4.654, 1.054, 5.564], [-7.757, 1.054, 5.564], [-1.551, 1.054, 5.564], [-9.308, -4.563, 5.564], [-7.757, -3.072, 5.5], [-4.654, -3.072, 5.5], [-6.205, 2.546, 5.5], [-1.551, -3.072, 5.5], [-6.205, -8.689, 5.5], [-3.103, -8.689, 5.5], [-6.206, -1.592, 5.847], [-3.103, -1.592, 5.847], [-7.757, -7.21, 5.847], [-7.757, 4.025, 5.847], [-4.654, -7.21, 5.847], [-9.308, -1.592, 5.847], [-7.757, -3.292, 7.819], [-4.654, -3.292, 7.819], [-6.206, 2.325, 7.819], [-1.552, -3.292, 7.819], [-6.206, -8.91, 7.819], [-3.103, -8.91, 7.819], [-6.206, -1.761, 7.987], [-3.103, -1.761, 7.987], [-7.757, -7.378, 7.987], [-7.757, 3.856, 7.987], [-4.654, -7.378, 7.987], [-9.308, -1.761, 7.987], [-7.757, -0.232, 8.174], [-4.654, -0.232, 8.174], [-9.308, -5.849, 8.174], [-1.551, -0.232, 8.174], [-6.206, -5.849, 8.174], [-3.103, -5.849, 8.174], [-6.205, -2.003, 10.156], [-3.1, -2.004, 10.154], [-7.755, -7.616, 10.161], [-7.749, 3.616, 10.159], [-4.652, -7.62, 10.16], [-9.303, -2.001, 10.153], [-7.752, -0.467, 10.342], [-4.648, -0.473, 10.34], [-9.299, -6.086, 10.347], [-1.542, -0.472, 10.339], [-6.199, -6.087, 10.347], [-3.094, -6.086, 10.342], [-7.745, -4.554, 10.53], [-4.644, -4.562, 10.528], [-6.195, 1.057, 10.518], [-1.543, -4.55, 10.525], [-3.09, 1.055, 10.518], [-3.092, -10.178, 10.521], [-7.752, -0.649, 12.513], [-4.646, -0.682, 12.518], [-9.283, -6.271, 12.539], [-1.536, -0.664, 12.504], [-6.209, -6.279, 12.53], [-3.074, -6.284, 12.517], [-7.744, -4.748, 12.723], [-4.633, -4.781, 12.693], [-6.194, 0.848, 12.702], [-1.532, -4.757, 12.719], [-3.085, 0.831, 12.693], [-3.093, -10.388, 12.697], [-6.175, -3.241, 12.841], [-3.084, -3.243, 12.849], [-4.63, 2.351, 12.815], [-7.733, 2.386, 12.842], [-4.645, -8.859, 12.845], [-9.308, -3.239, 12.827], [-7.76, -1.877, 15.282], [-9.292, 0.62, 15.022], [-10.798, -2.174, 15.268], [-9.183, -7.635, 15.268], [-9.247, -10.68, 14.964], [-12.369, 3.388, 15.243], [-12.369, 0.398, 14.94], [-10.866, -5.132, 14.968], [-12.33, -7.627, 15.323], [-15.47, 0.756, 15.016], [-14.045, -2.045, 15.287], [-13.961, -5.077, 14.947], [-7.394, 0.476, 17.79], [-10.078, 2.276, 17.831], [-9.988, -0.964, 17.832], [-10.061, -4.253, 17.853], [-10.392, -7.576, 17.906], [-12.56, 4.328, 17.915], [-12.703, 0.865, 17.9], [-12.626, -2.466, 17.844], [-12.859, -5.639, 17.775], [-7.411, -2.875, 17.981], [-7.608, -6.232, 17.744], [-15.482, -3.736, 17.737], [-6.608, -1.204, 20.351], [-9.194, 0.669, 20.351], [-9.323, -2.608, 20.351], [-9.452, -5.884, 20.351], [-9.582, -9.161, 20.351], [-11.78, 2.541, 20.351], [-11.909, -0.735, 20.351], [-12.038, -4.012, 20.351], [-12.168, -7.289, 20.351], [-14.495, 1.137, 20.351], [-14.624, -2.14, 20.351], [-14.753, -5.416, 20.351], [-7.427, 0.513, 22.864], [-10.013, 2.385, 22.864], [-10.142, -0.892, 22.864], [-10.271, -4.168, 22.864], [-10.401, -7.445, 22.864], [-12.598, 4.258, 22.864], [-12.728, 0.981, 22.864], [-12.857, -2.296, 22.864], [-12.986, -5.572, 22.864], [-7.556, -2.764, 22.864], [-7.686, -6.04, 22.864], [-15.572, -3.7, 22.864]]}, "notes_on_the_results": {"warnings": ["The first layer's atoms have moved sideways against one another by 1.2 Å in rms, so that layer has turned or rearranged under the rest of the film, and the results are for that structure. In PET-MAD this placing takes 3.96 J/m² to part, against a median of 3.96 for all 16."]}, "run_times": ["search of a film's placings with PET-MAD (120 atoms): 98 s on 16 vCPUs (Intel Xeon).", "r²SCAN+rVV10 relaxation of a slab, 6 runs (48 to 120 atoms): 41 to 1,735 s each on 16 vCPUs (AMD EPYC, Intel Xeon)."]}